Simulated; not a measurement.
{"formula": "YbPO4", "space_group": "I4_1/amd", "property": "a calculation that gave no result", "of": "the optical frequencies, with the atoms that move in each", "method": {"name": "lattice dynamics at Γ, starting from the crystal as relaxed in vdW-DF-cx", "program": "VASP 6.6.1", "in_general": "The harmonic frequencies at the zone centre of the primitive cell are calculated in the ground state's own method and magnetic order, for a metal or an insulator. They leave out the longitudinal shift, anharmonicity and the rest of the zone, so they can't show that a crystal is stable. Against 15 or more crystals' measurements, r²SCAN's and HSE06's highest frequency was typically 2 or 3% off, more if soft. Our DFT code gives the force constants, or VASP the forces on displaced atoms, from which our own scripts take them. The scripts impose the crystal's symmetry and the acoustic sum rule, and find the modes."}, "notes": ["Its times may leave out other runs that it had begun."], "structure": {"origin_choice": 2, "cell": {"a": 6.841, "c": 6.009}, "sites": [["Yb", "4a", 0, 0.75, 0.125], ["P", "4b", 0, 0.25, 0.375], ["O", "16h", 0, 0.0732, 0.2139]], "relaxed_in": "vdW-DF-cx", "starting_structure": "a measured one from the Crystallography Open Database"}, "notes_on_the_results": {"notes": ["It was stopped before it finished."]}, "run_times": {"this_calculation": ["VASP, vdW-DF-cx forces in one displaced cell for Γ phonons, unfinished (12 atoms, 9×9×9 k-mesh, spin-polarised): 4.0 h on 16 vCPUs (AMD EPYC)."]}}